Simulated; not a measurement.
{"formula": "Sc3Mg3In2", "space_group": "Pm", "property": "electric field gradients and quadrupole couplings", "method": {"name": "r²SCAN", "program": "dft", "known_error": "In our tests on 74 crystals, 83 quadrupole couplings of various elements lay typically 10% from the measured ones, and within 25% four times in five, though small ones can be far off."}, "notes": ["The gradients are for atoms at rest. Vzz is the tensor's principal value of largest size. A coupling is the size of eQVzz/h, for the isotope's tabulated quadrupole moment Q (Stone, IAEA, INDC(NDS)-0833, 2021). A site's number counts its element's sites in the structure's order.", "Spin–orbit coupling is left out, which can move the gradients at and beside In. In our tests it moved some heavy elements' by next to nothing, and Bi's in Bi₂Se₃ by over half."], "caution": "Some of these results are doubtful; see the notes after them.", "values": {"sites": {"Sc1": {"Vzz_1e21_V_per_m2": -1.68, "asymmetry": 0.16, "isotope": "45Sc", "quadrupole_coupling_size_MHz": 8.96, "highest_NQR_line_MHz": 1.91}, "Sc2": {"Vzz_1e21_V_per_m2": -1.57, "asymmetry": 0.82, "isotope": "45Sc", "quadrupole_coupling_size_MHz": 8.34, "highest_NQR_line_MHz": 1.66}, "Sc3": {"Vzz_1e21_V_per_m2": -1.36, "asymmetry": 0.79, "isotope": "45Sc", "quadrupole_coupling_size_MHz": 7.23, "highest_NQR_line_MHz": 1.45}, "Mg1": {"Vzz_1e21_V_per_m2": -0.78, "asymmetry": 0.55, "isotope": "25Mg", "quadrupole_coupling_size_MHz": 3.75, "highest_NQR_line_MHz": 1.07}, "Mg2": {"Vzz_1e21_V_per_m2": 0.38, "asymmetry": 0.44, "isotope": "25Mg", "quadrupole_coupling_size_MHz": 1.84, "highest_NQR_line_MHz": 0.532}, "Mg3": {"Vzz_1e21_V_per_m2": 0.65, "asymmetry": 0.52, "isotope": "25Mg", "quadrupole_coupling_size_MHz": 3.12, "highest_NQR_line_MHz": 0.894}, "In1": {"Vzz_1e21_V_per_m2": -5.58, "asymmetry": 0.44, "Vzz_axis": "at 32° to its shortest bond (to Sc)", "isotope": "115In", "quadrupole_coupling_size_MHz": 104, "highest_NQR_line_MHz": 17.1}, "In2": {"Vzz_1e21_V_per_m2": 7.37, "asymmetry": 0.32, "Vzz_axis": "towards a neighbouring Mg", "isotope": "115In", "quadrupole_coupling_size_MHz": 138, "highest_NQR_line_MHz": 22.7}}}, "structure": {"cell": {"a": 6.19, "b": 5.055, "c": 6.249, "beta": 114.44}, "sites": [["Sc", "1a", 0, 0, 0], ["Sc", "1a", 0.4616, 0, 0.5096], ["Sc", "1b", 0.6629, 0.5, 0.2944], ["Mg", "1a", 0.9589, 0, 0.4939], ["Mg", "1b", 0.1872, 0.5, 0.7885], ["Mg", "1b", 0.6969, 0.5, 0.7989], ["In", "1a", 0.5001, 0, 1.003], ["In", "1b", 0.1649, 0.5, 0.2972]], "relaxed_in": "r²SCAN", "starting_structure": "a calculated one from the Open Quantum Materials Database"}, "ground_state": {"method": "r²SCAN", "program": "dft", "energy_above_hull_meV_per_atom": 25, "magnetic_order": "none"}, "notes_on_the_results": {"notes": ["By Löwdin's projections, In1's p orbital along the axis of Vzz holds 1.08 electrons, and the two across it 1.12 each on average; In2's p orbital along the axis of Vzz holds 1.09 electrons, and the two across it 1.11 each on average. These counts move charge from anions to cations, so they compare only between sites with like neighbours, and to about 0.03 electron. In our tests an imbalance of under 0.2 electron followed the gradient poorly.", "At Sc1, Sc2, Sc3, Mg1, Mg2 and Mg3, a coarser mesh of k-points may change the gradient by up to a quarter, or by 0.04 × 10²¹ V/m² where it is small.", "Where the asymmetry is near 1, Vzz's sign and axis say little."]}, "run_times": {"this_property": ["r²SCAN single point with electric field gradients, 2 runs (8 atoms): 19 s (1,056 k-points) and 40 s (2,112 k-points) on 16 vCPUs (AMD EPYC).", "r²SCAN single point (8 atoms, 512 k-points): 21 s on 16 vCPUs (AMD EPYC).", "Together these used 21 vCPU-minutes."]}}